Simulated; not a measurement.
{"fragment": "cyclo[C(CHC)CH(O)CHCHCHCH]", "formula": "C8H6O", "face": "Ru(10-11)", "about": "Part of a network of reactions for the thermal atomic layer deposition of Ru on itself. The slab was cut from the crystal at rev-vdW-DF2's lattice (a = 2.711, c = 4.276 Å), and is 6.5 Å thick, with its lowest 50% of atoms held. In rev-vdW-DF2 its surface energy is 10% above that of the lowest face that was tried, (0001). In rev-vdW-DF2's tests of this slab with Cl, CO and an adatom, a finer k-mesh than the energies' moved an energy of adsorption by up to 0.02 eV (1.0%), a wider cell (where the site was the same) by 0.008 eV (0.4%), and more held layers by 0.09 eV (4.8%), where the percentages are of those energies' mean size.", "method": "Plane-wave PAW DFT. rev-vdW-DF2 made the structures and vibrations, from starts that learned potentials proposed, and r²SCAN+rVV10, optB88-vdW and RPBE are single points on those structures. optB88-vdW is close kin to rev-vdW-DF2, so their agreement shows little, and RPBE has no dispersion, so it binds large fragments too weakly. A star marks what is adsorbed. Each fragment is alone in its cell on a clean face, where a film that grows is crowded and rough. Energies are electronic, with no zero-point energy unless they say so. The slab is Ru56, with its lowest 28 atoms held, in a cell of 0.93 nm² by 22.5 Å, with a dipole correction. Its k-mesh is 2×2 shifted for structures and 3×3 for energies, which are extrapolated from a Gaussian smearing of 0.2 eV. Each energy had a search for lower electronic states. rev-vdW-DF2's also tested for a magnet, and the other methods have spin only where it found one. Free molecules and solids were relaxed in rev-vdW-DF2 too, in cells and meshes of their own, and each method has one cutoff for them and the slab. Atoms count as bonded within 1.22 times the sum of their covalent radii plus 0.1 Å, and hollows of different stacking aren't told apart. Wavenumbers are with the slab held still, so by the reduced mass the stretch of a bond to one of its atoms is too low, by up to about half where that atom is much the lighter.", "search": "The learned potential PET-MAD relaxed 112 starts, which were made by docking it at random sites. It then tried 96 changes to the lowest. Another learned potential relaxed 144 more starts. DFT relaxed 5 of the proposed structures.", "known_errors": ["Against 9 binding energies of H, O and small molecules on Ru, Rh and Ir, derived from measurements, the mean absolute error was 0.33 eV (29% of the mean size) in rev-vdW-DF2, 0.49 (43%) in r²SCAN+rVV10, 0.33 (29%) in optB88-vdW and 0.29 (25%) in RPBE. In rev-vdW-DF2, all of them were too strong. RPBE's error is mostly that of NH₃ and two alkanes, which it binds too weakly or not at all. In rev-vdW-DF2, 7 differences between them of over 0.2 eV (0.61 on average) were 25% off, and 100% had the right sign. So rev-vdW-DF2 missed our pass mark (0.2 eV and 25%, with differences under 50% off and 85% right in sign). Trends between faces are barely tested. No measured case had a halogen, a precursor or a large ligand, or was on Mo or a compound.", "A random 75 early fragments were searched again, about three times as hard and from another seed. In rev-vdW-DF2 that found a state over 0.1 eV lower (3% of a mean formation energy) in 6 of them, by at most 0.8 eV. The larger ones among them had had about 50 to 65 starts on PET-MAD, where later ones have 112."], "first_starts_that_became_something_else_on_PET-MAD": {"cyclo[C(CHC)C(O)CHCHCHCH]* + H*": 25, "cyclo[C(CHC)(CHO)CHCHCHCH]*": 2, "[C][CH][C]1[CH][CH][CH][CH]2[O][CH]12*": 2, "[O][CH]1[CH][CH][CH][CH][C]12[C][CH]2*": 2, "others": 17}, "formation_energy_eV": {"reaction": "8 CH4(g) + H2O(g) → cyclo[C(CHC)CH(O)CHCHCHCH]* + 14 H2(g)", "rev-vdW-DF2": 6.19, "r²SCAN+rVV10": 6.99, "optB88-vdW": 6.41, "RPBE": 9.79, "range": "3.60 eV, 49% of their mean size (0.80 eV without RPBE)", "signs": "agree"}, "in_rev-vdW-DF2": {"bonded": "C to 4 Ru; C to 1 Ru (×5); C to 2 Ru; O to 2 Ru", "bonds_to_the_slab_Å": {"C1–Ru(s)": [2.03, 2.04, 2.29, 2.34], "C2–Ru(s)": [2.27], "C4–Ru(s)": [2.15], "C5–Ru(s)": [2.29], "C7–Ru(s)": [2.21], "C9–Ru(s)": [2.48, 2.49], "C11–Ru(s)": [2.15], "O15–Ru(s)": [2.11, 2.11]}, "own_bonds_Å": {"C1–C2": 1.42, "C2–C4": 1.46, "C4–C5": 1.48, "C5–C7": 1.42, "C7–C9": 1.45, "C9–C11": 1.45, "C4–C13": 1.53, "C11–C13": 1.52, "C13–O15": 1.45}, "bader_charge_e": -1.43, "bader_charges_e": {"C1": -0.52, "C2": -0.1, "C4": -0.1, "C5": -0.12, "C7": -0.1, "C9": -0.15, "C11": -0.13, "C13": 0.49, "O15": -0.96}, "work_function_eV": {"clean": 5.2, "with_it": 4.23}, "d_band_centre_of_the_bonded_atoms_when_clean_eV": -1.38, "largest_move_of_a_slab_atom_Å": 0.14, "wavenumbers_cm-1": "88 148 206 251 297 326 336 382 402 427 450 477 482 513 553 607 613 722 752 770 779 829 839 898 913 947 984 1066 1097 1137 1176 1210 1238 1242 1289 1330 1338 1380 1421 2817 2881 2956 3016 3021 3091", "poses_and_their_eV_above_it_on_the_structures_mesh": [["C to 4 Ru; C to 1 Ru (×5); C to 2 Ru; O to 2 Ru", 0.0], ["C to 4 Ru; C to 2 Ru; C to 1 Ru (×5); O to 1 Ru", 0.03], ["C to 4 Ru; C to 1 Ru (×5); C to 2 Ru; O to 1 Ru", 0.15], ["C to 4 Ru; C to 1 Ru (×6); O to 1 Ru", 0.29]], "structure_Å": "C1 0.00 0.00 0.96; C2 1.08 -0.36 1.80; H3 1.71 0.41 2.27; C4 1.49 -1.76 1.89; C5 2.92 -1.99 2.15; H6 3.51 -1.16 2.55; C7 3.45 -3.31 2.22; H8 4.43 -3.50 2.67; C9 2.56 -4.41 1.96; H10 2.92 -5.43 2.21; C11 1.13 -4.22 1.89; H12 0.52 -5.08 2.21; C13 0.52 -2.88 2.26; H14 0.31 -2.82 3.35; O15 -0.78 -2.78 1.64; Ru(s) 1.44 1.37 -0.27; Ru(s) 1.44 -1.33 -0.22; Ru(s) -1.24 -1.39 0.11; Ru(s) -1.21 1.37 0.06; Ru(s) 3.72 -2.68 0.12; Ru(s) 1.41 -4.13 -0.24; Ru(s) 3.66 -5.48 0.02; Ru(s) -1.25 -4.11 0.07"}, "run_times": ["a search for a fragment's poses with the learned potential PET-MAD (71 atoms): 569 s on 16 vCPUs (AMD EPYC).", "relaxations with a learned potential, and not DFT (71 atoms): 26 s on one shared H100.", "rev-vdW-DF2 relaxation of a slab, 6 runs (56 to 71 atoms): 27 to 274 s each on 16 vCPUs (AMD EPYC, Intel Xeon).", "rev-vdW-DF2 single point on a slab, with a search for lower electronic states, 4 runs (56 to 71 atoms): 19 to 795 s each on 16 vCPUs (AMD EPYC, Intel Xeon).", "r²SCAN+rVV10 single point on a slab, with a search for lower electronic states, 2 runs (56 to 71 atoms): 132 to 134 s each on 16 vCPUs (AMD EPYC).", "optB88-vdW single point on a slab, with a search for lower electronic states, 2 runs (56 to 71 atoms): 44 to 45 s each on 16 vCPUs (AMD EPYC).", "RPBE single point on a slab, with a search for lower electronic states, 2 runs (56 to 71 atoms): 65 to 187 s each on 16 vCPUs (Intel Xeon).", "rev-vdW-DF2 force constants of an adsorbate by finite differences in the DFT code, 3 runs (71 atoms): 341 to 1,337 s each on 16 vCPUs (AMD EPYC, Intel Xeon)."]}